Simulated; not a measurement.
{"formula": "AgP15", "space_group": "P-1", "property": "relaxed structure and formation energy", "method": {"name": "r²SCAN+rVV10", "program": "dft", "known_error": "On layered crystals in our tests, it missed measured formation enthalpies by 0.08 eV per atom and volumes by 1.9% on average."}, "notes": ["A learned potential took the relaxation's first steps, and DFT finished it. No distortion of lower symmetry was looked for, except any that an order of spins or orbitals brings, so the crystal may be unstable against one.", "The hull is built from a list of measured and predicted phases of these elements, in the same method. Most of those were relaxed by a learned potential and then loosely by DFT, which in a few left the potential's cell as it was.", "In our tests the cohesive energies of 22 transition metals missed by 0.4 eV per atom on average, and a compound carries its elements' errors in proportion.", "A label such as P1 counts that element's sites, in the structure's order.", "Our list of phases has no other structure of this formula, so none was compared.", "The relaxed crystal is itself among the listed phases, one from the Materials Project.", "The gap in r²SCAN+rVV10 is typically 20 to 30% too narrow, by our tests."], "structure": {"cell": {"a": 6.986, "b": 8.995, "c": 11.19, "alpha": 100.17, "beta": 99.12, "gamma": 106.04}, "sites": [["Ag", "2i", 0.1678, 0.2754, 0.5006], ["P", "2i", 0.0398, 0.8372, 0.3475], ["P", "2i", 0.0568, 0.4525, 0.2275], ["P", "2i", 0.1099, 0.2362, 0.8538], ["P", "2i", 0.1206, 0.6519, 0.6434], ["P", "2i", 0.1682, 0.8271, 0.0722], ["P", "2i", 0.1813, 0.4949, 0.9027], ["P", "2i", 0.1966, 0.0773, 0.1479], ["P", "2i", 0.2446, 0.6856, 0.3464], ["P", "2i", 0.2684, 0.0797, 0.3506], ["P", "2i", 0.2797, 0.8825, 0.7758], ["P", "2i", 0.3667, 0.5488, 0.6286], ["P", "2i", 0.4111, 0.7758, 0.21], ["P", "2i", 0.459, 0.5674, 0.8262], ["P", "2i", 0.449, 0.9979, 0.651], ["P", "2i", 0.4857, 0.177, 0.095]], "relaxed_in": "r²SCAN+rVV10", "before_relaxation": {"source": "a calculated one from the Materials Project", "space_group": "P-1", "cell": {"a": 7.141, "b": 9.078, "c": 11.472, "alpha": 100.33, "beta": 97.66, "gamma": 107.35}, "sites": [["Ag", "2i", 0.1578, 0.2756, 0.4944], ["P", "2i", 0.0418, 0.8371, 0.351], ["P", "2i", 0.0489, 0.4556, 0.2257], ["P", "2i", 0.1052, 0.2323, 0.8431], ["P", "2i", 0.1213, 0.6534, 0.6462], ["P", "2i", 0.1652, 0.8325, 0.0801], ["P", "2i", 0.1847, 0.4896, 0.8925], ["P", "2i", 0.2002, 0.0803, 0.1569], ["P", "2i", 0.2368, 0.6858, 0.342], ["P", "2i", 0.2675, 0.0801, 0.3529], ["P", "2i", 0.2893, 0.8799, 0.7761], ["P", "2i", 0.3538, 0.5485, 0.6206], ["P", "2i", 0.4015, 0.7802, 0.2096], ["P", "2i", 0.4514, 0.5616, 0.8095], ["P", "2i", 0.4588, 0.9966, 0.6544], ["P", "2i", 0.4853, 0.1857, 0.1057]]}}, "values": {"formation_energy_eV_per_atom": -0.007, "energy_above_hull_meV_per_atom": 6, "cohesive_energy_eV_per_atom": 3.53, "band_gap_eV": 1.16, "gap_is_direct": false, "least_direct_gap_eV": 1.33, "density_g_per_cm3": 2.93, "volume_Å3_per_atom": 20.28, "magnetic_order": "none", "dimensions_of_bonding": 2, "is_polar": false, "nearest_neighbours_Å": {"P–P": 2.17, "Ag–P": 2.5}, "neighbours": {"Ag": "4 P at 2.50 to 2.68 Å [AgP₄, with angles of 99 to 131°]", "P1 and P9": "3 P at 2.23 to 2.31 Å and 1 Ag at 2.53 to 2.57 Å", "P2, P3, P6, P7, P8, P10, P13, P14 and P15": "3 P at 2.17 to 2.27 Å", "P4": "3 P (1 at 2.18, 1 at 2.20 and 1 at 2.22 Å) and 1 Ag at 2.68 Å", "P5 and P12": "3 P at 2.19 to 2.31 Å", "P11": "2 P at 2.17 and 2.18 Å (95° apart) and 1 Ag at 2.50 Å"}, "lowest_mixture_of_other_formulas": [{"formula": "P", "share_of_atoms": 0.708}, {"formula": "Ag3P11", "space_group": "Cm", "share_of_atoms": 0.292, "formation_energy_eV_per_atom": -0.044, "structure_is_from": "the Materials Project"}], "energy_above_that_mixture_meV_per_atom": 6}, "notes_on_the_results": {"notes": ["The strongest bonds, judged by their lengths, form layers, and the shortest contact between those is P–P at 3.28 Å.", "The formation energy is relative to fcc Ag and black P (measured enthalpies start from red P or else from white P, which lies higher).", "No moments survive from a start with parallel spins.", "The band gap is indirect, from a point near k = (0.03, 0.33, 0.35) to the zone-boundary point k = (0.5, −0.5, 0). The least direct gap lies at a point near k = (0.38, −0.65, 0.01). Here k is in the reciprocal axes of the conventional cell."]}, "run_times": {"relaxation_and_ground_state": ["The learned potential PET-MAD, first guess at the structure, which DFT may not use (32 atoms): 10 s on 4 vCPUs (Intel Xeon).", "r²SCAN+rVV10 single point (32 atoms, 18 k-points, spin-polarised): 6 s on one H100 GPU.", "r²SCAN+rVV10 relaxation (32 atoms, 18 k-points, 17 steps): 32 s on one H100 GPU.", "r²SCAN+rVV10 relaxation (32 atoms, 72 k-points, 2 steps): 37 s on 16 vCPUs (AMD EPYC).", "r²SCAN+rVV10 single point with band energies, 3 runs (32 atoms, 18 k-points): from 15 s (bands at 30 k-points) to 31 s (bands at 15 k-points) on 16 vCPUs, summing to 73 s.", "r²SCAN+rVV10 single point with band energies, 2 runs (32 atoms, 18 k-points): 4 s (bands at 15 k-points) and 5 s (bands at 82 k-points) on one H100 GPU.", "Together these used 30 vCPU-minutes and 47 s of an H100."]}}